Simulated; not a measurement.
{"material": "Cmcm NbB(001) on I4/mcm CuAl₂(110)", "family": "joints between two conductors", "design": {"substrate": "CuAl2", "film": "NbB", "fit": 1}, "method": "One abrupt interface between two stoichiometric slabs in vacuum, at 0 K, with the film strained to the substrate. Indices are on the axes of each space group's standard setting. Each crystal was relaxed beforehand in r²SCAN+rVV10 in VASP. The learned potential PET-MAD ranked its faces and endings, and with D3 chose the arrangement, and but for magnetic metals and some other magnets set the film's thinning and inner displacements and each slab's far face, which DFT holds as they are. r²SCAN+rVV10 in our DFT code (PAW, 480 eV, dipole correction) relaxed up to 6 Å on each side of the interface, and the same atoms of each slab alone, for up to three pairs of endings. The values are those of the pair with the highest work of separation less the cost of its two cuts, which is the potential's less what the bare slabs gain in DFT.", "check_against_measurements": {"summary": "The works were compared with published values for 30 pairs. The 6 pairs of solid elements, whose values rest on estimated surface energies, were 0.27 J/m² off (root mean square), but the 24 of a metal on a carbide, nitride or boride, mostly measured as liquid drops and then raised by 28% (the median by which the solid metals' calculated surface energies exceed their liquids' measured surface tensions), were 1.3 J/m² too high on average, and their differences hardly beat predicting none (1.15 against 1.26 J/m²). The work functions of 41 faces, nearly all of elements, were 0.31 eV off, and 0.11 eV too low on average. Works between other compounds, and the distance, are unchecked. About a fifth of the library was added after this comparison: most of its magnets, ordered alloys and semimetals, every crystal of over 24 atoms, and those with Pr, Nd or a noble gas.", "properties": {"work of separation": {"bar": "missed, with an error in a change of 1.18 J/m², against a bar of 0.45 and 1.44 for predicting no change", "least_change_taken_as_resolved": "1.45 J/m²"}, "contact potential": {"bar": "missed, with an error in a change of 0.41 eV, against a bar of 0.30 and 0.82 for predicting no change", "least_change_taken_as_resolved": "0.45 eV"}}}, "warnings": ["Nothing tests how far the two crystals would react in time, or whether this interface could be grown. Other faces, endings or oxygen contents can give very different values."], "caution": "Some of these results are doubtful; see the notes after them.", "substrate": {"formula": "CuAl2", "space_group": "I4/mcm", "lattice_lengths_A": [5.99, 5.99, 4.791], "face": "(110)", "cells_in_the_ending": 1, "outer_planes_before_relaxing": "Al₂, Al at 1.3 Å, Cu₂ at 2.1 Å, Al at 2.9 Å", "on_the_relaxed_bare_face": "each element's outermost atom lies at a depth of 0.0 Å for Al and 2.1 Å for Cu", "bare_work_function_eV": 4.5}, "film": {"formula": "NbB", "space_group": "Cmcm", "lattice_lengths_A": [3.292, 8.725, 3.164], "face": "(001)", "cells_in_the_ending": 1, "outer_planes_before_relaxing": "NbB, NbB at 1.6 Å", "on_the_relaxed_bare_face": "each element's outermost atom lies at a depth of 0.0 Å for Nb and 0.1 Å for B", "note": "The lattice lengths are the unstrained crystal's, and the bare levels the strained film's.", "bare_work_function_eV": 3.42}, "fit": "6 cells of NbB(001) on 4 of CuAl₂(110), with [010] along [1-10], in 81.2 Å² and 168 atoms; the film is strained by −2.9% and −3.0% in the plane and +1.5% along its normal", "values": {"work_of_separation_J_per_m2": 3.87, "shortest_distance_across_A": 2.19, "contact_potential_eV": -1.09}, "standard_errors": {}, "definitions": {"work_of_separation_J_per_m2": "The energy to part the interface into two relaxed slabs, with the film still strained.", "shortest_distance_across_A": "The shortest distance between an atom of the substrate and one of the film.", "contact_potential_eV": "The film's work function less the substrate's, on the bare faces that join."}, "search": ["the learned potential PET-MAD, with D3's dispersion, relaxed 32 placings of 2 pairs of endings, and has a work of separation of 4.50 J/m² for this one", "CuAl₂ ends, before relaxing and in one cell of its face, in Al₂, Al at 1.3 Å, Cu₂ at 2.1 Å, Al at 2.9 Å", "NbB ends, before relaxing and in one cell of its face, in NbB, NbB at 1.6 Å"], "other_endings": ["in the same DFT with CuAl₂ ending in Al, Cu₂ at 0.8 Å, Al at 1.5 Å, Al₂ at 2.9 Å, which ranks 0.71 J/m² behind: contact potential −1.05 eV and work of separation 3.15 J/m², with a bare work function of 4.47 eV for CuAl₂ and B–Al nearest across (its joined cell's furthest atom, of Al, moved 0.40 Å)"], "bonding": "shortest distance across 2.19 Å (B–Al, the film's atom first); contacts within 1.17 times their covalent radii and 0.7 Å of both atoms' shortest: B–Al 14.8 per nm² at 2.19–2.31 Å, Nb–Al 34.5 per nm² at 2.66–3.16 Å", "structure": {"cell_A": [[0.0, 8.471, 0.0], [-9.582, 0.0, 0.0], [0.0, 0.0, 38.4]], "symbols": "Al Cu Cu Al Al Al Al Cu Cu Al Al Al Al Cu Cu Al Al Al Al Cu Cu Al Al Al Al Cu Cu Al Al Al Al Cu Cu Al Al Al Al Cu Cu Al Al Al Al Cu Cu Al Al Al Al Cu Cu Al Al Al Al Cu Cu Al Al Al Al Cu Cu Al Al Al Al Cu Cu Al Al Al Nb B Nb B Nb B Nb B Nb B Nb B Nb B Nb B Nb B Nb B Nb B Nb B Nb B Nb B Nb B Nb B Nb B Nb B Nb B Nb B Nb B Nb B Nb B Nb B Nb B Nb B Nb B Nb B Nb B Nb B Nb B Nb B Nb B Nb B Nb B Nb B Nb B Nb B Nb B Nb B Nb B Nb B Nb B Nb B Nb B Nb B Nb B Nb B", "substrate_atoms": 72, "positions_from_the_learned_potential_A": [[-2.4, 6.36, 7.27], [-3.59, 0.0, 7.71], [-1.2, 0.0, 7.7], [-4.79, 6.35, 8.42], [-2.4, 7.72, 9.81], [-2.4, 4.99, 9.81], [-4.79, 6.35, 11.14], [-1.2, 0.0, 11.89], [-3.59, 0.0, 11.89], [-2.4, 6.35, 12.66], [-4.82, 7.7, 14.03], [-4.81, 4.98, 14.03], [-2.45, 6.26, 15.2], [-3.6, 8.4, 16.12], [-1.2, 8.34, 16.12], [-4.99, 6.26, 16.96], [-2.57, 6.74, 17.75], [-2.64, 4.25, 18.55], [-0.0, 2.12, 7.27], [-1.2, 4.24, 7.71], [-8.38, 4.24, 7.7], [-2.4, 2.12, 8.42], [-0.0, 3.49, 9.81], [-0.0, 0.75, 9.81], [-2.4, 2.12, 11.14], [-8.38, 4.24, 11.89], [-1.2, 4.24, 11.89], [-9.58, 2.12, 12.66], [-2.36, 3.46, 14.02], [-2.37, 0.74, 14.03], [-9.55, 2.14, 15.38], [-1.17, 4.26, 16.24], [-8.36, 4.28, 16.18], [-2.17, 2.03, 16.96], [-9.2, 4.18, 18.54], [-1.02, 0.15, 18.59], [-7.19, 6.36, 7.27], [-8.39, 0.0, 7.71], [-5.99, 0.0, 7.7], [-0.0, 6.35, 8.42], [-7.19, 7.72, 9.81], [-7.19, 4.99, 9.81], [-9.58, 6.35, 11.14], [-5.99, 0.0, 11.89], [-8.38, 0.0, 11.89], [-7.19, 6.35, 12.66], [-9.55, 7.69, 14.02], [-9.57, 4.99, 14.05], [-7.2, 6.38, 15.38], [-8.39, 0.05, 16.18], [-6.0, 0.03, 16.25], [-9.36, 6.46, 17.3], [-7.55, 8.42, 18.54], [-6.15, 4.39, 18.6], [-4.79, 2.12, 7.27], [-5.99, 4.24, 7.71], [-3.59, 4.24, 7.7], [-7.19, 2.12, 8.42], [-4.79, 3.49, 9.81], [-4.79, 0.75, 9.81], [-7.19, 2.12, 11.14], [-3.59, 4.24, 11.89], [-5.99, 4.24, 11.89], [-4.79, 2.12, 12.66], [-7.21, 3.46, 14.02], [-7.19, 0.76, 14.05], [-4.72, 2.02, 15.19], [-5.97, 4.1, 16.12], [-3.57, 4.17, 16.12], [-7.39, 2.23, 17.3], [-4.6, 2.51, 17.75], [-4.52, 0.01, 18.55], [-2.78, 4.3, 31.13], [-2.78, 6.93, 31.03], [-1.19, 6.12, 29.57], [-1.19, 3.67, 29.52], [-2.78, 4.37, 27.94], [-2.78, 6.86, 27.92], [-1.19, 6.14, 26.33], [-1.19, 3.65, 26.33], [-2.79, 4.38, 24.72], [-2.79, 6.86, 24.72], [-1.19, 6.14, 23.12], [-1.19, 3.64, 23.13], [-2.79, 4.38, 21.49], [-2.79, 6.85, 21.48], [-1.15, 6.14, 19.89], [-1.16, 3.61, 20.01], [-4.38, 0.07, 31.13], [-4.38, 2.7, 31.03], [-2.78, 1.89, 29.57], [-2.78, 7.9, 29.52], [-4.38, 0.14, 27.94], [-4.38, 2.63, 27.92], [-2.78, 1.9, 26.33], [-2.78, 7.88, 26.33], [-4.38, 0.14, 24.72], [-4.38, 2.63, 24.72], [-2.79, 1.9, 23.11], [-2.79, 7.88, 23.11], [-4.38, 0.14, 21.49], [-4.38, 2.62, 21.48], [-2.79, 1.89, 19.83], [-2.77, 7.88, 19.93], [-5.98, 4.3, 31.13], [-5.98, 6.93, 31.03], [-4.38, 6.12, 29.57], [-4.38, 3.67, 29.52], [-5.98, 4.37, 27.94], [-5.98, 6.86, 27.92], [-4.38, 6.14, 26.33], [-4.38, 3.65, 26.33], [-5.98, 4.38, 24.72], [-5.98, 6.86, 24.72], [-4.38, 6.14, 23.11], [-4.38, 3.65, 23.11], [-5.97, 4.38, 21.5], [-5.98, 6.84, 21.51], [-4.38, 6.13, 19.83], [-4.4, 3.64, 19.92], [-7.58, 0.07, 31.13], [-7.58, 2.7, 31.03], [-5.98, 1.89, 29.57], [-5.98, 7.9, 29.52], [-7.58, 0.14, 27.94], [-7.58, 2.63, 27.92], [-5.98, 1.9, 26.33], [-5.98, 7.88, 26.33], [-7.57, 0.14, 24.73], [-7.57, 2.63, 24.73], [-5.97, 1.9, 23.12], [-5.97, 7.88, 23.13], [-7.58, 0.15, 21.53], [-7.58, 2.63, 21.54], [-6.02, 1.91, 19.89], [-6.01, 7.84, 20.01], [-9.17, 4.3, 31.13], [-9.17, 6.93, 31.03], [-7.58, 6.12, 29.57], [-7.58, 3.67, 29.52], [-9.17, 4.37, 27.94], [-9.17, 6.86, 27.92], [-7.58, 6.14, 26.33], [-7.58, 3.65, 26.33], [-9.17, 4.38, 24.73], [-9.18, 6.87, 24.73], [-7.57, 6.14, 23.13], [-7.57, 3.65, 23.14], [-9.17, 4.39, 21.53], [-9.17, 6.87, 21.54], [-7.63, 6.14, 19.92], [-7.6, 3.65, 20.03], [-1.19, 0.07, 31.13], [-1.19, 2.7, 31.03], [-9.17, 1.89, 29.57], [-9.17, 7.9, 29.52], [-1.19, 0.14, 27.94], [-1.19, 2.63, 27.92], [-9.17, 1.9, 26.33], [-9.17, 7.88, 26.33], [-1.19, 0.14, 24.72], [-1.19, 2.63, 24.72], [-9.18, 1.9, 23.13], [-9.18, 7.88, 23.14], [-1.19, 0.15, 21.5], [-1.19, 2.61, 21.51], [-9.12, 1.91, 19.92], [-9.16, 7.89, 20.03]], "relaxed_positions_A": [[-2.4, 6.36, 7.27], [-3.59, 0.0, 7.71], [-1.2, 0.0, 7.7], [-4.79, 6.35, 8.42], [-2.4, 7.72, 9.81], [-2.4, 4.99, 9.81], [-4.79, 6.35, 11.14], [-1.2, 0.0, 11.89], [-3.59, 0.0, 11.89], [-2.4, 6.35, 12.66], [-4.81, 7.71, 14.05], [-4.81, 4.99, 14.04], [-2.43, 6.3, 15.2], [-3.59, 8.46, 16.16], [-1.19, 8.35, 16.16], [-5.02, 6.31, 16.98], [-2.57, 6.71, 17.76], [-2.67, 4.26, 18.59], [-0.0, 2.12, 7.27], [-1.2, 4.24, 7.71], [-8.38, 4.24, 7.7], [-2.4, 2.12, 8.42], [-0.0, 3.49, 9.81], [-0.0, 0.75, 9.81], [-2.4, 2.12, 11.14], [-8.38, 4.24, 11.89], [-1.2, 4.24, 11.89], [-9.58, 2.12, 12.66], [-2.37, 3.47, 14.05], [-2.37, 0.75, 14.04], [-9.55, 2.16, 15.38], [-1.19, 4.34, 16.28], [-8.37, 4.29, 16.2], [-2.15, 2.07, 16.98], [-9.2, 4.2, 18.59], [-1.05, 0.17, 18.65], [-7.19, 6.36, 7.27], [-8.39, 0.0, 7.71], [-5.99, 0.0, 7.7], [-0.0, 6.35, 8.42], [-7.19, 7.72, 9.81], [-7.19, 4.99, 9.81], [-9.58, 6.35, 11.14], [-5.99, 0.0, 11.89], [-8.38, 0.0, 11.89], [-7.19, 6.35, 12.66], [-9.56, 7.69, 14.04], [-9.57, 5.0, 14.06], [-7.21, 6.39, 15.38], [-8.39, 0.06, 16.2], [-5.99, 0.1, 16.28], [-9.32, 6.48, 17.34], [-7.55, 8.44, 18.59], [-6.12, 4.4, 18.65], [-4.79, 2.12, 7.27], [-5.99, 4.24, 7.71], [-3.59, 4.24, 7.7], [-7.19, 2.12, 8.42], [-4.79, 3.49, 9.81], [-4.79, 0.75, 9.81], [-7.19, 2.12, 11.14], [-3.59, 4.24, 11.89], [-5.99, 4.24, 11.89], [-4.79, 2.12, 12.66], [-7.2, 3.46, 14.04], [-7.19, 0.76, 14.06], [-4.74, 2.06, 15.2], [-5.99, 4.12, 16.16], [-3.58, 4.22, 16.16], [-7.44, 2.25, 17.34], [-4.6, 2.48, 17.76], [-4.5, 0.02, 18.6], [-2.79, 4.3, 31.21], [-2.79, 6.93, 31.11], [-1.19, 6.12, 29.65], [-1.19, 3.67, 29.6], [-2.79, 4.37, 28.02], [-2.79, 6.86, 28.0], [-1.19, 6.13, 26.41], [-1.19, 3.65, 26.41], [-2.79, 4.37, 24.8], [-2.79, 6.86, 24.8], [-1.2, 6.14, 23.18], [-1.19, 3.65, 23.21], [-2.78, 4.37, 21.57], [-2.78, 6.85, 21.55], [-1.16, 6.15, 19.96], [-1.17, 3.62, 20.07], [-4.38, 0.07, 31.21], [-4.38, 2.7, 31.11], [-2.79, 1.89, 29.65], [-2.79, 7.9, 29.6], [-4.38, 0.14, 28.02], [-4.38, 2.63, 28.0], [-2.79, 1.9, 26.41], [-2.79, 7.88, 26.41], [-4.38, 0.14, 24.8], [-4.38, 2.62, 24.8], [-2.79, 1.91, 23.17], [-2.79, 7.89, 23.2], [-4.39, 0.13, 21.57], [-4.39, 2.61, 21.55], [-2.8, 1.9, 19.9], [-2.77, 7.9, 19.99], [-5.98, 4.3, 31.21], [-5.98, 6.93, 31.11], [-4.38, 6.12, 29.65], [-4.38, 3.67, 29.6], [-5.98, 4.37, 28.02], [-5.98, 6.86, 28.0], [-4.38, 6.13, 26.41], [-4.38, 3.65, 26.41], [-5.98, 4.37, 24.8], [-5.98, 6.86, 24.8], [-4.38, 6.14, 23.17], [-4.38, 3.65, 23.2], [-5.98, 4.38, 21.59], [-5.98, 6.84, 21.56], [-4.37, 6.14, 19.9], [-4.4, 3.66, 20.0], [-7.58, 0.07, 31.21], [-7.58, 2.7, 31.11], [-5.98, 1.89, 29.65], [-5.98, 7.9, 29.6], [-7.58, 0.14, 28.02], [-7.58, 2.63, 28.0], [-5.98, 1.9, 26.41], [-5.98, 7.88, 26.41], [-7.58, 0.14, 24.8], [-7.58, 2.62, 24.8], [-5.97, 1.91, 23.18], [-5.98, 7.89, 23.21], [-7.57, 0.15, 21.6], [-7.58, 2.63, 21.6], [-6.02, 1.91, 19.96], [-6.0, 7.86, 20.07], [-9.17, 4.3, 31.21], [-9.17, 6.93, 31.11], [-7.58, 6.12, 29.65], [-7.58, 3.67, 29.6], [-9.17, 4.37, 28.02], [-9.17, 6.86, 28.0], [-7.58, 6.13, 26.41], [-7.58, 3.65, 26.41], [-9.18, 4.37, 24.8], [-9.18, 6.86, 24.8], [-7.58, 6.14, 23.19], [-7.58, 3.65, 23.22], [-9.18, 4.38, 21.6], [-9.17, 6.86, 21.6], [-7.63, 6.14, 19.99], [-7.59, 3.67, 20.08], [-1.19, 0.07, 31.21], [-1.19, 2.7, 31.11], [-9.17, 1.89, 29.65], [-9.17, 7.9, 29.6], [-1.19, 0.14, 28.02], [-1.19, 2.63, 28.0], [-9.17, 1.9, 26.41], [-9.17, 7.88, 26.41], [-1.19, 0.14, 24.8], [-1.19, 2.62, 24.8], [-9.18, 1.91, 23.19], [-9.18, 7.89, 23.22], [-1.19, 0.14, 21.59], [-1.19, 2.61, 21.56], [-9.12, 1.91, 19.99], [-9.16, 7.9, 20.08]], "largest_force_eV_per_A": 0.028}, "notes_on_the_results": {"warnings": ["The joined cell has rearranged, moving an atom of Al in CuAl₂ by 1.3 Å, and another search could end elsewhere."]}, "run_times": ["structure search with the learned potential PET-MAD and D3 (168 atoms): 276 s on 16 vCPUs (AMD EPYC).", "r²SCAN+rVV10 relaxation of a slab in our DFT code, 5 runs (72 to 168 atoms): 26 to 394 s each on 16 vCPUs (AMD EPYC, Intel Xeon).", "r²SCAN+rVV10 single point of a slab in our DFT code, 5 runs (72 to 168 atoms): 34 to 470 s each on 16 vCPUs (AMD EPYC, Intel Xeon)."]}